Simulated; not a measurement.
{"formula": "KAmSiS4", "space_group": "P2_1", "property": "band gap", "method": {"name": "HSE06, without phonons or spin–orbit coupling", "program": "our DFT code", "known_error": "We have no test on such magnets, and in our tests on four magnetic dioxides of actinides HSE06 missed the measured gap by 0.3 eV on average."}, "notes": ["With americium this gap may depend on the code: in our one test, of its diiodide, VASP's was 0.4 eV narrower than our DFT code's.", "HSE06 with spin–orbit coupling isn't set up here for magnets.", "Spin–orbit coupling, which is left out, splits a partly filled f shell, and may change this gap markedly.", "Coordinates of k are in the reciprocal axes of the conventional cell.", "The remaining notes are on the crystal's structure and ground state.", "Nearly all the compounds of Am from which the hull is built are copies of like elements' compounds, so a missing competing phase is likelier than usual.", "A partly filled 5f shell has several states in r²SCAN, and a calculation can end in one that is up to 0.1 eV per atom above the lowest, with another gap and another ranking of the magnetic orders. In our tests against measurement, r²SCAN bound trivalent americium too weakly, by about 0.8 eV for each Am atom, and tetravalent by 0.4. So it can make americium divalent where it really isn't.", "The ground state's moments on americium are the spins alone, without the orbital moments that spin–orbit coupling brings. In trivalent americium, the usual kind, the orbital moment cancels the spin, so americium may really have no moment.", "r²SCAN puts the filled 5f levels of americium too high and the empty ones too low, so the real gap may be much wider than r²SCAN's.", "The ground state's two gaps alone don't show whether spin–orbit coupling has inverted the bands.", "r²SCAN+rVV10 can choose the wrong magnetic order, or give one to a crystal that really has none."], "caution": "The crystal's structure or ground state is in some doubt; see the notes after the results.", "structure": {"cell": {"a": 6.495, "b": 6.641, "c": 8.47, "beta": 107.64}, "sites": [["K", "2a", 0.2299, 0, 0.4341], ["Am", "2a", 0.2654, 0.0297, 0.9445], ["Si", "2a", 0.285, 0.4833, 0.1829], ["S", "2a", 0.0918, 0.4792, 0.3418], ["S", "2a", 0.0856, 0.4362, 0.9351], ["S", "2a", 0.4722, 0.7504, 0.2099], ["S", "2a", 0.4781, 0.7518, 0.7708]], "relaxed_in": "r²SCAN+rVV10", "starting_structure": "a guess, made by putting other elements into another crystal's structure, with its cell estimated from like compounds, by learned potentials and a fit to DFT's volumes"}, "values": {"band_gap_eV": 2.11, "gap_type": "direct", "valence_top_at": "zone-boundary point k = (0, 0, 0.5)", "conduction_bottom_at": "zone-boundary point k = (0, 0, 0.5)", "least_direct_gap_eV": 2.11, "band_gap_with_spin_orbit_eV": null}, "ground_state": {"method": "r²SCAN+rVV10", "program": "our DFT code", "energy_above_hull_meV_per_atom": 0, "band_gap_eV": 0.38, "band_gap_with_spin_orbit_eV": 0.28, "magnetic_order": "ferromagnetic", "kind_of_order_is_decided_in_this_method": false}, "notes_on_the_results": {"notes": ["Both edges belong to the majority spin.", "The valence bands are as high at Γ, to within 0.01 eV.", "The conduction bands are as low at a point near k = (0, 0.2, 0.5), to within 0.01 eV.", "The remaining notes are on the crystal's structure and ground state.", "The magnetic order is undecided, since the lowest states are too close to rank with confidence."]}, "run_times": {"this_property": ["Our DFT code, HSE06 single point with band energies, 2 runs (14 atoms, 24 k-points, bands at 6 k-points, spin-polarised): 3.6 to 7.8 min each on 16 vCPUs.", "Our DFT code, PBEsol+U single point, 2 runs (14 atoms, 12 k-points, spin-polarised): 23 to 58 s each on 4 vCPUs (Intel Xeon).", "Our DFT code, PBEsol+U search for the lowest filling of the orbitals (14 atoms, 12 k-points, spin-polarised, light settings): 90 s on 4 vCPUs (Intel Xeon).", "Together these used 3.3 vCPU-hours."]}}